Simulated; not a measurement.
{"formula": "CeTeI", "space_group": "Pmmn", "property": "effective masses", "method": {"name": "r²SCAN+rVV10 without spin–orbit coupling or phonons, as the bare bands' conductivity masses, averaged over each edge's carriers at 300 K", "program": "The DFT code and BoltzTraP2 26.3.1"}, "notes": ["The layers lie in the ab plane.", "A carrier's mass is the harmonic mean over directions.", "The distance to the next band is the least at one k-point, among the states within 0.1 eV of the edge.", "The masses are averaged over magnetic domains.", "Spin–orbit coupling on its heavy atoms can change the masses markedly.", "The moments are held in their order, which a real crystal may have lost at 300 K. Another order, even of nearly the same energy, can halve or double a heavy mass.", "Values are capped at 50 mₑ. A heavier mass is only rough, and the interpolation's noise can make it far too light.", "The remaining notes are on the crystal's structure and ground state.", "r²SCAN leaves the 4f electron of trivalent Ce at the Fermi level, which can make an insulator a metal. A partly filled 4f shell has several states in r²SCAN, and a calculation can end in one that is up to 0.1 eV per atom above the lowest.", "r²SCAN+rVV10 can choose the wrong magnetic order, or give one to a crystal that really has none."], "caution": "Some of these results are doubtful; see the notes after them.", "values": {"electron_mass_mₑ": 20, "electron_masses_by_direction_mₑ": {"along b": 10, "along a": 22, "along c": "over 50"}, "electron_mass_within_layers_mₑ": 14, "electron_density_of_states_mass_mₑ": 17, "effective_density_of_conduction_states_at_300_K_per_cm3": 1.8e+21, "distance_to_the_next_conduction_band_of_its_spin_eV": 0.0, "hole_mass_mₑ": "over 50", "hole_masses_by_direction_mₑ": {"along b": "over 50", "along a": "over 50", "along c": "over 50"}, "hole_mass_within_layers_mₑ": "over 50", "hole_density_of_states_mass_mₑ": 32, "effective_density_of_valence_states_at_300_K_per_cm3": 4.5e+21, "distance_to_the_next_valence_band_of_its_spin_eV": 0.0}, "structure": {"origin_choice": 2, "cell": {"a": 4.593, "b": 6.296, "c": 8.731}, "sites": [["Ce", "2a", 0.25, 0.25, 0.1484], ["Te", "2b", 0.25, 0.75, 0.1071], ["I", "2b", 0.25, 0.75, 0.6041]], "relaxed_in": "r²SCAN+rVV10", "starting_structure": "a calculated one from the Alexandria database"}, "ground_state": {"method": "r²SCAN+rVV10", "program": "dft", "energy_above_hull_meV_per_atom": 54, "magnetic_order": "antiferromagnetic", "kind_of_order_is_decided_in_this_method": false}, "notes_on_the_results": {"notes": ["Electrons: 10.1 mₑ along b, 22.4 along a and 110 along c, with a harmonic mean of 19.6. Within the layers the mass runs from 10.1 mₑ along b to 22.4 along a, with a harmonic mean of 13.9. Their density-of-states mass, with all bands and valleys, is 17.1 mₑ. At the edge's own wavevector, the next band of its spin lies 0.02 eV higher. Among the states within 0.1 eV of the edge, that vertical distance falls to zero.", "Holes: 160 mₑ along b, 310 along a and 6000 along c, with a harmonic mean of 320. Within the layers the mass runs from 160 mₑ along b to 310 along a, with a harmonic mean of 210. Their density-of-states mass, with all bands and valleys, is 31.7 mₑ. At the edge's own wavevector, the next band of its spin lies 0.03 eV lower. Among the states within 0.1 eV of the edge, that vertical distance falls to zero.", "The gap of these bands, 0.98 eV, is well under HSE06's, 2.59, so their edges may be other states than the real ones, or have other shapes.", "The conduction band may be cerium's 4f, which r²SCAN misplaces.", "The magnetic cell is twice as large as the crystal's primitive cell. That folds the bands, so the next band can be the same one, brought from another wavevector.", "The remaining notes are on the crystal's structure and ground state.", "The magnetic order is undecided, since the states that were compared may fill their orbitals differently.", "Beside the open 4f shell of trivalent Ce, the gap in r²SCAN+rVV10 usually opens at the 4f levels, and one of this size was typically a third of HSE06's in our tests."], "on_the_method": {"known_error": "We have no test on magnets or on bands as narrow as its electrons' and holes', whose masses depend strongly on the functional, and whose real carriers often hop as small polarons."}}, "run_times": {"this_property": ["r²SCAN+rVV10 single point with band energies, 6 runs (12 atoms, 72 k-points, spin-polarised): from 43 s (bands at 40 k-points) to 8.8 min (bands at 212 k-points) on 16 vCPUs, summing to 14 min.", "BoltzTraP2, band interpolation and Boltzmann transport (12 atoms, 18 bands, 245 irreducible k-points): 4 s on 4 vCPUs (AMD EPYC).", "Together these used 3.8 vCPU-hours."]}}